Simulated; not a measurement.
{"formula": "BaBiAlO4", "space_group": "P2_1/m", "property": "dielectric response", "method": {"name": "r²SCAN perturbation theory, at 0 K", "program": "dft", "known_error": "In our tests of r²SCAN on salts of Pb or Bi, without spin–orbit coupling, the static permittivity was typically 17% from the measured one and up to 68% (12 crystals), and no electronic permittivity under 10 was compared with a measurement."}, "notes": ["The indices and the reflectance, at normal incidence, hold well below the gap and above the vibrations, and the polarisability is by Clausius and Mossotti's relation. A single permittivity is a mean over directions, and the single index and the reflectance follow from the mean electronic permittivity. The principal indices are listed lowest first, and the birefringence is their spread.", "Tensors have x along a and y in the plane of a and b, and a Born tensor is that of the atom at its site's listed position, with a row for each direction of the field. An element's sites are numbered in the structure's order.", "The listed frequencies are harmonic, at Γ and transverse, with each degenerate set given once. Stability away from Γ wasn't calculated.", "The remaining notes are on the crystal's structure and ground state.", "With spin–orbit coupling a gap in r²SCAN is usually too narrow, so it needn't be nearer the real one than the gap without."], "values": {"static_permittivity": 12.4, "electronic_permittivity": 3.55, "ionic_permittivity": 8.89, "refractive_index": 1.88, "principal_refractive_indices": [1.869, 1.887, 1.894], "birefringence": 0.026, "reflectance_below_the_gap": 0.094, "electronic_polarisability_Å3_per_formula_unit": 13.5, "static_permittivity_tensor": [[7.74, 0, 0.61], [0, 16.5, 0], [0.61, 0, 13.1]], "electronic_permittivity_tensor": [[3.5, 0, 0.02], [0, 3.56, 0], [0.02, 0, 3.58]], "born_charges_e": [{"site": "Ba", "mean": 2.74, "tensor": [[2.6, 0, -0.28], [0, 2.38, 0], [-0.37, 0, 3.25]]}, {"site": "Bi", "mean": 3.09, "tensor": [[2.73, 0, 0.22], [0, 3.19, 0], [0.19, 0, 3.35]]}, {"site": "Al", "mean": 2.39, "tensor": [[2.47, 0, 0.39], [0, 2.98, 0], [-0.04, 0, 1.72]]}, {"site": "O1", "mean": -2.12, "tensor": [[-2.25, 0, 0.27], [0, -1.67, 0], [0.31, 0, -2.44]]}, {"site": "O2", "mean": -1.94, "tensor": [[-2.33, 0, -0.24], [0, -1.59, 0], [-0.27, 0, -1.9]]}, {"site": "O3", "mean": -2.08, "tensor": [[-1.61, -0.09, -0.18], [0.09, -2.64, -0.84], [0.09, -0.58, -1.99]]}], "infrared_active_frequencies_cm-1": [50, 92, 127, 144, 146, 159, 225, 229, 314, 349, 353, 420, 494, 541, 679, 697, 713, 770], "permittivity_that_each_adds": [1.34, 0.28, 1.87, 2.26, 0.53, 0.41, 0.71, 0.01, 0.05, 0.24, 0.1, 0.2, 0.27, 0.12, 0.26, 0.06, 0.05, 0.15], "other_optical_frequencies_cm-1": [46, 76, 77, 88, 92, 124, 156, 164, 192, 220, 240, 313, 367, 408, 450, 483, 551, 677, 683, 714, 760], "highest_polar_longitudinal_frequency_cm-1": 827}, "structure": {"cell": {"a": 6.284, "b": 5.793, "c": 7.434, "beta": 114.85}, "sites": [["Ba", "2e", 0.2033, 0.25, 0.4664], ["Bi", "2e", 0.3012, 0.25, 0.0318], ["Al", "2e", 0.7785, 0.25, 0.799], ["O", "2e", 0.952, 0.25, 0.6673], ["O", "2e", 0.9771, 0.25, 0.0538], ["O", "4f", 0.4129, 0.5097, 0.2548]], "relaxed_in": "r²SCAN", "starting_structure": "a calculated one from the Alexandria database"}, "ground_state": {"method": "r²SCAN", "program": "dft", "energy_above_hull_meV_per_atom": 86, "magnetic_order": "none"}, "notes_on_the_results": {"notes": ["Of the 8.89 that the ions add to the mean permittivity, 2.26 comes from the vibration at 144 cm⁻¹ (kinetic energy 68% O and 17% Al), 1.87 from that at 127 cm⁻¹ (87% O) and 1.34 from that at 50 cm⁻¹ (57% Ba, 25% Bi and 17% O). The polar vibrations' mean frequency, weighted by what each adds and taken over inverse squares, is 102 cm⁻¹.", "The lowest optical vibration's kinetic energy is 76% Bi and 15% O, and the highest one's 58% O and 42% Al.", "The structure's symmetry forbids piezoelectricity.", "The remaining notes are on the crystal's structure and ground state.", "Without spin–orbit coupling, a wide gap in r²SCAN of an oxide of Bi is typically within about 10% of the measured edge of absorption."]}, "run_times": {"this_property": ["r²SCAN DFPT Γ-point phonons, permittivity and Born charges with their ground state (14 atoms, 36 k-points, further k-points of its own for the field's response): 36 s on 16 vCPUs (Intel Xeon)."]}}